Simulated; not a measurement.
{"formula": "LaMg2CrN4", "space_group": "Pmn2_1", "property": "relaxed structure and formation energy", "method": {"name": "r²SCAN", "program": "dft", "known_error": "On compounds other than oxides and halides in our tests, it missed measured formation enthalpies by 0.06 eV per atom and volumes by 1.6% on average. Its competing phases and elements may have used any of our builds. Put on one zero, their energies agreed within 0.13 meV per atom in nine of ten, but about one magnetic run in fifty ended in another state."}, "notes": ["A learned potential took the relaxation's first steps, and DFT finished it. No distortion of lower symmetry was looked for, except any that an order of spins or orbitals brings, so the crystal may be unstable against one.", "The hull is built from a list of measured and predicted phases of these elements, in the same method. Most of those were relaxed by a learned potential and then loosely by DFT, which in a few left the potential's cell as it was.", "In our tests the cohesive energies of 22 transition metals missed by 0.4 eV per atom on average, and a compound carries its elements' errors in proportion.", "A label such as N1 counts that element's sites, in the structure's order.", "Our list of phases has no other structure of this formula, so none was compared.", "r²SCAN can choose the wrong magnetic order, or give one to a crystal that really has none."], "caution": "Some of these results are doubtful; see the notes after them.", "structure": {"cell": {"a": 7.091, "b": 5.782, "c": 5.413}, "sites": [["La", "2a", 0, 0.1503, 0], ["Mg", "4b", 0.2448, 0.3374, 0.4846], ["Cr", "2a", 0, 0.805, 0.4766], ["N", "2a", 0, 0.1183, 0.5187], ["N", "2a", 0, 0.766, 0.1504], ["N", "4b", 0.2047, 0.6733, 0.6063]], "relaxed_in": "r²SCAN", "before_relaxation": {"source": "a calculated one from the Alexandria database", "space_group": "Pmn2_1", "cell": {"a": 7.073, "b": 5.865, "c": 5.456}, "sites": [["La", "2a", 0, 0.1441, 0], ["Mg", "4b", 0.2441, 0.3411, 0.4859], ["Cr", "2a", 0, 0.807, 0.4782], ["N", "2a", 0, 0.1183, 0.5222], ["N", "2a", 0, 0.766, 0.1535], ["N", "4b", 0.2068, 0.676, 0.6071]]}}, "values": {"formation_energy_eV_per_atom": -1.02, "energy_above_hull_meV_per_atom": 80, "cohesive_energy_eV_per_atom": 4.77, "band_gap_eV": 0.15, "gap_is_direct": false, "least_direct_gap_eV": 0.31, "density_g_per_cm3": 4.42, "volume_Å3_per_atom": 13.87, "magnetic_order": "ferromagnetic", "kind_of_order_is_decided_in_this_method": true, "net_moment_μB_per_formula_unit": 1.0, "dimensions_of_bonding": 3, "is_polar": true, "nearest_neighbours_Å": {"Cr–N": 1.78, "Mg–N": 2.07, "La–N": 2.37}, "neighbours": {"La": "5 N at 2.37 to 2.81 Å, 4 Cr (1 at 3.26, 1 at 3.47 and 2 at 3.56 Å) and 8 Mg at 3.33 to 3.47 Å [distorted LaN₅ trigonal bipyramid; 1 more N at 3.65 Å]", "Mg": "4 N at 2.07 to 2.16 Å [MgN₄ tetrahedron, angles 102 to 119°]", "Cr": "4 N (3 at 1.78 and 1 at 1.83 Å), 8 Mg at 3.21 to 3.53 Å and 4 La (1 at 3.26, 1 at 3.47 and 2 at 3.56 Å) [CrN₄ tetrahedron, angles 104 to 112°]", "N1": "1 Cr at 1.83 Å, 2 Mg at 2.16 Å and 2 La at 2.61 and 2.81 Å", "N2": "1 Cr at 1.78 Å, 2 Mg at 2.11 Å and 1 La at 2.37 Å", "N3": "1 Cr at 1.78 Å, 2 Mg at 2.07 and 2.08 Å and 1 La at 2.40 Å"}, "shortest_distances_of_other_pairs_Å": {"Mg–Mg": 3.3}, "lowest_mixture_of_other_formulas": [{"formula": "La2CrN4", "space_group": "Pnma", "share_of_atoms": 0.438, "formation_energy_eV_per_atom": -1.357, "structure_is_from": "Alexandria"}, {"formula": "Mg3N2", "space_group": "Ia-3", "share_of_atoms": 0.312, "formation_energy_eV_per_atom": -0.922, "structure_is_from": "the Materials Project"}, {"formula": "Mg3CrN4", "space_group": "Pmn2_1", "share_of_atoms": 0.167, "formation_energy_eV_per_atom": -0.878, "structure_is_from": "Alexandria"}, {"formula": "CrN", "space_group": "Fm-3m", "share_of_atoms": 0.083, "formation_energy_eV_per_atom": -0.862, "structure_is_from": "the Materials Project"}], "energy_above_that_mixture_meV_per_atom": 80}, "notes_on_the_results": {"notes": ["Through its 5 N, La shares edges with 2 Mg and 1 Cr, and corners with 2 La (La–N–La 172°), 6 Mg and 3 Cr. Through its 4 N, Mg shares an edge with 1 La, and corners with 3 La, 4 Mg (Mg–N–Mg 105 to 118°) and 4 Cr. Through its 4 N, Cr shares an edge with 1 La, and corners with 3 La and 8 Mg.", "The formation energy is relative to double hcp La, hcp Mg, antiferromagnetic bcc Cr and N₂ molecules.", "The band gap is indirect, from a point near k = (0.42, 0.06, 0) to the zone-boundary point k = (0.5, 0.5, 0.5). Both edges of the gap belong to the majority spin. The least direct gap within one spin lies at a point near k = (0, 0.36, 0.37). Here k is in the reciprocal axes of the conventional cell.", "Calculated moments can open a gap as narrow as this crystal's in one that is really a metal, as r²SCAN's do in TaSe₂, though a real gap may also be wider."]}, "run_times": {"relaxation_and_ground_state": ["The learned potential PET-OMat, first guess at the structure, which DFT may not use (16 atoms): 9 s on 4 vCPUs (Intel Xeon).", "r²SCAN single point, 6 runs (16 atoms): from 13 s (72 k-points, light settings) to 66 s (48 k-points, spin-polarised) on 4 vCPUs, summing to 3.4 min.", "r²SCAN single point, 20 runs (spin-polarised): from 8 s (16 atoms, 144 k-points, light settings) to 77 s (64 atoms, 48 k-points) on 16 vCPUs (AMD EPYC), summing to 6.6 min.", "r²SCAN relaxation (16 atoms, 96 k-points, spin-polarised, 6 steps): 21 s on 16 vCPUs (AMD EPYC).", "r²SCAN single point with band energies, 3 runs (16 atoms, 192 k-points, spin-polarised): from 23 s (bands at 10 k-points) to 50 s (bands at 127 k-points) on 16 vCPUs (AMD EPYC), summing to 98 s.", "Together these used 2.5 vCPU-hours."]}}